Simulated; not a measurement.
{"formula": "LiMn3Se2S4", "space_group": "P-3m1", "property": "electric field gradients and quadrupole couplings", "method": {"name": "r²SCAN+rVV10", "program": "dft", "known_error": "In our tests on 74 crystals, none a known magnet or with a U, 83 quadrupole couplings lay typically 10% from the measured ones, but small ones can be far off, and in four salts with nearly degenerate d orbitals Fe's Mössbauer splittings were mostly 1.6 to 3 times too large."}, "notes": ["The gradients are for atoms at rest. Vzz is the tensor's principal value of largest size. A coupling is the size of eQVzz/h, for the isotope's tabulated quadrupole moment Q (Stone, IAEA, INDC(NDS)-0833, 2021). A site's number counts its element's sites in the structure's order.", "The gradients are those of the magnetic state, whose order, uneven filling of the orbitals or slight distortion can give a site a gradient or an asymmetry that the structure's symmetry forbids. Where it makes a site's atoms differ, the largest is given. An NQR line leaves out the hyperfine field of that order, which would split it.", "The remaining notes are on the crystal's structure and ground state.", "Without a U, r²SCAN+rVV10 can turn an insulating sulfide or selenide with moments into a metal, as r²SCAN did GaV₄S₈ in our tests, though most such metals had no gap in HSE06 either.", "r²SCAN+rVV10 can give a metal moments that are too large, or that the real one lacks, and can choose the wrong order."], "caution": "Some of these results are doubtful; see the notes after them.", "values": {"sites": {"Li": {"Vzz_1e21_V_per_m2": 0.01}, "Mn1": {"Vzz_1e21_V_per_m2": -0.32, "asymmetry": 0.0, "Vzz_axis": "along c", "isotope": "55Mn", "quadrupole_coupling_size_MHz": 2.55, "highest_NQR_line_MHz": 0.766}, "Mn2": {"Vzz_1e21_V_per_m2": 0.05, "asymmetry": 0.0, "Vzz_axis": "along c", "isotope": "55Mn", "quadrupole_coupling_size_MHz": 0.367, "highest_NQR_line_MHz": 0.11}, "Se": {"Vzz_1e21_V_per_m2": -3.12, "asymmetry": 0.0}, "S1": {"Vzz_1e21_V_per_m2": 0.35, "asymmetry": 0.0, "isotope": "33S", "quadrupole_coupling_size_MHz": 0.584, "highest_NQR_line_MHz": 0.292}, "S2": {"Vzz_1e21_V_per_m2": -3.59, "asymmetry": 0.0, "isotope": "33S", "quadrupole_coupling_size_MHz": 6.02, "highest_NQR_line_MHz": 3.01}}}, "structure": {"cell": {"a": 3.468, "c": 17.283}, "sites": [["Li", "1a", 0, 0, 0], ["Mn", "1b", 0, 0, 0.5], ["Mn", "2c", 0, 0, 0.1745], ["Se", "2d", "1/3", "2/3", 0.4166], ["S", "2d", "1/3", "2/3", 0.0934], ["S", "2d", "1/3", "2/3", 0.752]], "relaxed_in": "r²SCAN+rVV10", "starting_structure": "a calculated one from the Open Quantum Materials Database"}, "ground_state": {"method": "r²SCAN+rVV10", "program": "dft", "energy_above_hull_meV_per_atom": 28, "magnetic_order": "ferromagnetic"}, "notes_on_the_results": {"notes": ["At Mn1, a coarser mesh of k-points changes the gradient by 10%.", "At Mn2, a coarser mesh of k-points changes the gradient by 33%.", "By Löwdin's projections, Mn1's d orbitals hold 5.46 electrons, and dxy + dx²−y² − (dxz + dyz)/2 − dz² is +0.02, with z along the axis of Vzz; Mn2's d orbitals hold 5.35 electrons, and dxy + dx²−y² − (dxz + dyz)/2 − dz² is 0.00, with z along the axis of Vzz. These counts move charge from anions to cations, so they compare only between sites with like neighbours, and to about 0.03 electron. A positive imbalance makes Vzz more positive, but uneven p orbitals, which aren't counted, often outweigh it.", "At Li, Se, S1 and S2, a coarser mesh of k-points may change the gradient by up to a quarter, or by 0.04 × 10²¹ V/m² where it is small.", "At Li the asymmetry comes out as 0.00, and 7Li's coupling and highest NQR line as 0.0058 and 0.0029 MHz. Only Vzz is given as a value, and it shows only that the gradient is near zero, since in a metal so small a one may be mostly the k-mesh's noise.", "The remaining notes are on the crystal's structure and ground state.", "The crystal's relaxation moved far from the starting structure."]}, "run_times": {"this_property": ["r²SCAN+rVV10 single point with electric field gradients, 2 runs (10 atoms, spin-polarised): 67 s (972 k-points) and 1.8 min (2,304 k-points) on 16 vCPUs (Intel Xeon).", "r²SCAN+rVV10 single point (10 atoms, 784 k-points, spin-polarised): 57 s on 16 vCPUs (Intel Xeon).", "Together these used 61 vCPU-minutes."]}}